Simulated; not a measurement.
{"formula": "BaMgAs2", "space_group": "Fmm2", "property": "Seebeck coefficient against doping and temperature", "of": {"carriers": "electrons"}, "method": {"name": "Boltzmann equation at a constant relaxation time, on HSE06's bands with spin–orbit coupling, as our own script fitted them to its levels and r²SCAN's", "program": "The DFT code and BoltzTraP2 26.3.1", "known_error": "In our tests on five undoped semimetals at 300 K, it had the wrong sign in two, and missed the measured coefficients by 8 to 79 μV/K, while it gave another, Fe₂VAl, a false gap of about 1 eV. In later tests with the DFT code on ScAs and WSi₂, whose bands overlap by over 1 eV, it had the right signs, and missed their small coefficients by up to 7 μV/K. In our tests on 16 doped crystals with gaps under 1 eV in r²SCAN, it missed 66 measured coefficients by 20 μV/K in the median, and nine in ten by under 70."}, "notes": ["BoltzTraP2 interpolated the bands from 528 k-points that symmetry leaves distinct, and misses further points near the edges by about 5 meV.", "Each mass is that of one parabolic band with as many electrons and the same conductivity or Seebeck coefficient. Those are of the electrons alone, and count the undoped crystal's own among them.", "While one sign of carrier conducts, the coefficient depends on how the relaxation time changes with energy, and not on its length. The second set of values has scattering in proportion to the density of states, which in doped crystals missed measurements by more, nearly always falling short, and sometimes had the wrong sign.", "Doping only moves the Fermi level in the static crystal's bands, which is crude at 10²¹ per cm³. Phonon drag and polarons are left out, and whether the crystal can be so doped or so heated isn't calculated."], "caution": "Some of these results are doubtful; see the notes after them.", "values": {"net_doping_per_cm3": [1e+18, 1e+19, 1e+20, 1e+21], "seebeck_coefficient_microvolt_per_K": {"300 K": [-180, -142, -38, null], "600 K": [-27, -125, -81, null], "900 K": [-47, -76, -115, null]}, "seebeck_coefficient_with_scattering_by_density_of_states_microvolt_per_K": {"300 K": [-150, -109, 8, null], "600 K": [0, -74, -6, null], "900 K": [-2, -18, -24, null]}, "seebeck_coefficient_by_axis_microvolt_per_K": {"a": {"300 K": [-150, -127, -30, null], "600 K": [19, -91, -73, null], "900 K": [20, -16, -103, null]}, "b": {"300 K": [6, -56, 0, null], "600 K": [146, 71, -37, null], "900 K": [156, 140, -41, null]}, "c": {"300 K": [-183, -144, -38, null], "600 K": [-31, -128, -82, null], "900 K": [-53, -81, -116, null]}}, "conductivity_over_relaxation_time_1e18_per_ohm_m_s": {"300 K": [1.2, 7.4, 37, null], "600 K": [5.8, 7.8, 34, null], "900 K": [12, 13, 31, null]}, "conductivity_over_relaxation_time_by_axis_1e18_per_ohm_m_s": {"a": {"300 K": [0.28, 1.5, 6.0, null], "600 K": [1.3, 1.5, 5.6, null], "900 K": [2.6, 2.7, 5.2, null]}, "b": {"300 K": [0.016, 0.044, 0.049, null], "600 K": [0.06, 0.047, 0.055, null], "900 K": [0.092, 0.082, 0.067, null]}, "c": {"300 K": [3.4, 21, 100, null], "600 K": [16, 22, 97, null], "900 K": [35, 37, 87, null]}}, "undoped_seebeck_coefficient_microvolt_per_K": {"300 K": 2, "600 K": -10, "900 K": -44}, "undoped_seebeck_coefficient_with_scattering_by_density_of_states_microvolt_per_K": {"300 K": 11, "600 K": 13, "900 K": 0}, "undoped_seebeck_coefficient_by_axis_microvolt_per_K": {"a": {"300 K": 38, "600 K": 36, "900 K": 24}, "b": {"300 K": 164, "600 K": 152, "900 K": 158}, "c": {"300 K": -3, "600 K": -14, "900 K": -49}}, "undoped_conductivity_over_relaxation_time_1e18_per_ohm_m_s": {"300 K": 0.95, "600 K": 5.7, "900 K": 12}, "undoped_conductivity_over_relaxation_time_by_axis_1e18_per_ohm_m_s": {"a": {"300 K": 0.23, "600 K": 1.3, "900 K": 2.6}, "b": {"300 K": 0.018, "600 K": 0.062, "900 K": 0.093}, "c": {"300 K": 2.6, "600 K": 16, "900 K": 34}}, "undoped_carriers_of_each_sign_per_cm3": {"300 K": 5.8e+17, "600 K": 5.3e+18, "900 K": 1.9e+19}, "fermi_level_above_the_conduction_band_bottom_eV": {"300 K": [-0.04, 0.03, 0.2, null], "600 K": [-0.05, 0.0, 0.18, null], "900 K": [-0.03, -0.01, 0.14, null]}, "conductivity_mass_in_electron_masses": {"300 K": [0.035, 0.038, 0.076, null], "600 K": [0.049, 0.051, 0.083, null], "900 K": [0.07, 0.071, 0.095, null]}, "seebeck_mass_in_electron_masses": {"300 K": [0.28, 0.27, 0.27, null], "600 K": [0.27, 0.27, 0.31, null], "900 K": [0.3, 0.31, 0.35, null]}, "highest_power_factor_over_relaxation_time_1e10_W_per_m_K2_s": {"300 K": 15, "600 K": 25, "900 K": 45}, "doping_at_that_power_factor_per_cm3": {"300 K": 8e+18, "600 K": 3e+20, "900 K": 2e+20}, "seebeck_coefficient_at_that_power_factor_microvolt_per_K": {"300 K": -159, "600 K": -60, "900 K": -92}, "with_a_coefficient_of_at_least_100_microvolt_per_K": {"highest_power_factor_over_relaxation_time_1e10_W_per_m_K2_s": {"600 K": 25, "900 K": 44}, "doping_at_that_power_factor_per_cm3": {"600 K": 4e+19, "900 K": 2e+20}, "seebeck_coefficient_at_that_power_factor_microvolt_per_K": {"600 K": -115, "900 K": -101}}, "gap_of_these_bands_eV": 0.12}, "structure": {"cell": {"a": 6.14, "b": 23.545, "c": 5.978}, "sites": [["Ba", "8c", 0, 0.1093, 0], ["Mg", "8b", 0.25, 0.25, 0.2486], ["As", "8c", 0, 0.1831, 0.4985], ["As", "8d", 0.2015, 0, 0.2871]], "relaxed_in": "r²SCAN+rVV10", "starting_structure": "a calculated one from the Alexandria database"}, "ground_state": {"method": "r²SCAN+rVV10", "program": "dft", "energy_above_hull_meV_per_atom": 43, "magnetic_order": "none"}, "notes_on_the_results": {"notes": ["The bands are r²SCAN's, corrected by a fit to HSE06's own levels at 63 k-points. Near the edges the fit misses a point that is left out of it by about 22 meV, on average.", "The bands have a gap of 0.12 eV, against a gap of 0.04 eV in r²SCAN with spin–orbit coupling. A narrow gap or an overlap can change much with the method, and these results with it.", "Within 0.3 eV of their bottom, the conduction bands have minima at a point near k = (0, 0.93, 0.4) (2 valleys, in one spin–orbit branch) and at a point near k = (0, 0.64, 0.4) (2 valleys, in one spin–orbit branch). Here k is in the reciprocal axes of the conventional cell. Near the valence band's top the fit misses one of HSE06's own levels by 41 meV. Valleys with a barrier of under 15 meV between them count as one. Where the coupling parts the spins, a valley that is named for a point may lie beside it.", "If the real crystal has a gap, even HSE06 may leave it too narrow or closed, since the structure was relaxed without one, which can move the bonds that set it.", "The undoped crystal's own electrons and holes change the coefficient by 10 μV/K or more up to 10¹⁸ per cm³ at 300 K, up to 10¹⁹ at 600 K and up to 10²⁰ at 900 K, and the second set's often at heavier doping and lower temperature too. Those values hang on the gap, and on giving electrons and holes the same relaxation time.", "The undoped values hang on the gap, and the coefficient above all on the assumption that electrons and holes have the same relaxation time. At 600 K the two sets disagree even in its sign, so the bands alone don't settle it.", "A null Seebeck coefficient at one doping is where the Fermi level would lie over 0.5 eV beyond the gap, which wasn't calculated.", "The values without an axis are for grains of all orientations side by side. It can conduct under 5% as well along b as it does at best, so the coefficient there is of little use, and a few carriers of the other sign can set it.", "The highest power factor is sought among the dopings of 10¹⁷ to 10²¹ per cm³ that give the coefficient the carriers' own sign, and leave the Fermi level within 0.5 eV of the gap. At 600 and 900 K its coefficient is under 100 μV/K in size, so the carriers' own conduction of heat would leave a poor thermoelectric.", "The remaining notes are on the crystal's structure and ground state.", "The ground state's bands, in r²SCAN+rVV10, touch or overlap only slightly, and that functional can close a real gap."]}, "run_times": {"this_property": ["r²SCAN single point, 2 runs (8 atoms): 8 s (40 k-points) and 59 s (448 k-points) on 4 vCPUs (Intel Xeon).", "r²SCAN single point with band energies, 2 runs (8 atoms, 135 k-points): 14 s (bands at 137 k-points) and 28 s (bands at 566 k-points) on 16 vCPUs.", "r²SCAN single point with band energies, 2 runs (8 atoms, 135 k-points): 15 s (bands at 20 k-points) and 18 s (bands at 24 k-points) on 4 vCPUs (Intel Xeon).", "r²SCAN+SOC single point with band energies, 9 runs (8 atoms, 96 k-points): from 7 s (bands at 7 k-points) to 92 s (bands at 129 k-points) on 16 vCPUs, summing to 4.1 min.", "Gaussian-process model of a hybrid's correction to the bands, 5 runs: 2 to 3 s each on 4 vCPUs (Intel Xeon), summing to 14 s.", "HSE06+SOC single point with band energies, 4 runs (8 atoms, 25 k-points, light settings): from 63 s (bands at 12 k-points) to 95 s (bands at 18 k-points) on 16 vCPUs (AMD EPYC), summing to 4.9 min.", "BoltzTraP2, band interpolation and Boltzmann transport (8 atoms, 10 bands, 528 irreducible k-points): 15 s on 4 vCPUs (Intel Xeon).", "BoltzTraP2, band interpolation and search for valleys (8 atoms, 10 bands, 528 irreducible k-points): 12 s on 4 vCPUs (Intel Xeon).", "Together these used 2.7 vCPU-hours."]}}